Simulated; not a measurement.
{"formula": "RbAg2FeF8", "space_group": "P-1", "property": "relaxed structure and formation energy", "method": {"name": "r²SCAN+U (U = 2.5 eV on Fe)", "program": "dft", "known_error": "On oxides and halides with a U in our tests, it missed measured formation enthalpies by 0.03 eV per atom and volumes by 1% on average. Its competing phases and elements may have used any of our builds. Put on one zero, their energies agreed within 0.13 meV per atom in nine of ten, but about one magnetic run in fifty ended in another state."}, "notes": ["The hull is built from a list of measured and predicted phases of these elements, in the same method. Most of those were relaxed by a learned potential and then loosely by DFT, which in a few left the potential's cell as it was.", "The energies of the metals with a U, and of O₂, F₂ and Cl₂, each have a shift that is fitted to measured formation enthalpies.", "In our tests on fluorides of Cr and Co, the method favoured the metal's higher valence by about 0.2 eV per metal atom, which bears on the energy above the hull.", "A label such as F1 counts that element's sites, in the structure's order.", "The formation energy is relative to bcc Rb, fcc Ag, Fe's fitted energy and F₂'s fitted energy.", "Our list of phases has no other structure of this formula, so none was compared.", "Its gap is called direct or indirect in the zone of the magnetic cell, which is twice as large as the crystal's primitive cell and folds its bands.", "r²SCAN+U can choose the wrong magnetic order, or give one to a crystal that really has none."], "caution": "Some of these results are doubtful; see the notes after them.", "structure": {"cell": {"a": 4.897, "b": 5.053, "c": 7.696, "alpha": 94.37, "beta": 88.53, "gamma": 86.69}, "sites": [["Rb", "1a", 0, 0, 0], ["Ag", "2i", 0.4619, 0.4791, 0.7201], ["Fe", "1b", 0, 0, 0.5], ["F", "2i", 0.1752, 0.7823, 0.3054], ["F", "2i", 0.147, 0.7699, 0.6673], ["F", "2i", 0.3087, 0.2262, 0.5201], ["F", "2i", 0.5657, 0.7207, -0.0773]], "relaxed_in": "r²SCAN+U (U = 2.5 eV on Fe)", "before_relaxation": {"source": "a calculated one from the Alexandria database", "space_group": "P-1", "cell": {"a": 5.075, "b": 5.349, "c": 7.547, "alpha": 100.23, "beta": 99.32, "gamma": 92.3}, "sites": [["Rb", "1a", 0, 0, 0], ["Ag", "2i", 0.3917, 0.4974, 0.7648], ["Fe", "1b", 0, 0, 0.5], ["F", "2i", 0.0812, 0.7643, 0.2965], ["F", "2i", 0.2065, 0.8163, 0.6762], ["F", "2i", 0.3167, 0.2393, 0.5118], ["F", "2i", 0.4798, 0.7282, 0.0305]]}}, "values": {"formation_energy_eV_per_atom": -2.021, "energy_above_hull_meV_per_atom": 69, "band_gap_eV": 1.04, "gap_is_direct": false, "least_direct_gap_eV": 1.19, "density_g_per_cm3": 4.46, "volume_Å3_per_atom": 15.79, "magnetic_order": "antiferromagnetic", "kind_of_order_is_decided_in_this_method": true, "net_moment_μB_per_formula_unit": 0.0, "dimensions_of_bonding": 3, "is_polar": false, "nearest_neighbours_Å": {"Fe–F": 1.93, "Ag–F": 2.0, "Rb–F": 2.67}, "neighbours": {"Rb": "8 F at 2.67 to 3.06 Å", "Ag": "5 F (4 at 2.00 to 2.15 and 1 at 2.72 Å) [1 more F at 3.00 Å]", "Fe": "6 F (2 at 1.93, 2 at 1.94 and 2 at 1.95 Å) [FeF₆ octahedron]", "F1 and F2": "1 Fe at 1.93 to 1.94 Å, 1 Ag at 2.14 to 2.15 Å (Fe–F–Ag 133 to 146°) and 1 Rb at 2.79 to 2.80 Å", "F3": "1 Fe at 1.95 Å and 2 Ag at 2.11 and 2.72 Å", "F4": "1 Ag at 2.00 Å and 2 Rb at 2.67 and 3.06 Å"}, "shortest_distances_of_other_pairs_Å": {"Ag–Ag": 3.42, "Ag–Fe": 3.75, "Rb–Fe": 3.85, "Rb–Ag": 3.86}, "lowest_mixture_of_other_formulas": [{"formula": "AgF2", "space_group": "Pbca", "share_of_atoms": 0.5, "formation_energy_eV_per_atom": -1.342, "structure_is_from": "the Materials Project"}, {"formula": "RbFeF4", "space_group": "Pbcm", "share_of_atoms": 0.5, "formation_energy_eV_per_atom": -2.836, "structure_is_from": "the Materials Project"}], "energy_above_that_mixture_meV_per_atom": 69}, "notes_on_the_results": {"notes": ["DFT reaches this structure both by itself and after a learned potential has taken the relaxation's first steps. No distortion of lower symmetry was looked for, except any that an order of spins or orbitals brings, so the crystal may be unstable against one.", "The crystal's relaxation moved far from the starting structure.", "Through its 5 F, Ag shares an edge with 1 Ag, and corners with 4 Fe. Through its 6 F, Fe shares corners with 8 Ag. That count leaves out Rb.", "Occupations of the d shells' natural orbitals, out of 1 for each spin, with U = 2.5 eV on Fe: Fe, majority 0.99 × 3, 0.98 × 2 and minority 0.21 × 2, 0.08 × 3.", "The crystal has moments on Ag, which has no U, and in our tests on such compounds the gap in r²SCAN+U was typically a third of HSE06's."]}, "run_times": {"relaxation_and_ground_state": ["The learned potential PET-OMat, first guess at the structure, which DFT may not use (12 atoms): 13 s on 4 vCPUs (AMD EPYC).", "r²SCAN+U single point, 7 runs (12 atoms): from 27 s to 42 s (both of those: 60 k-points, spin-polarised) on 4 vCPUs (Intel Xeon), summing to 3.8 min.", "r²SCAN+U single point, 87 runs (spin-polarised): from 7 s (12 atoms, 120 k-points, light settings) to 99 s (24 atoms, 112 k-points) on 16 vCPUs, summing to 39 min.", "r²SCAN+U search for the lowest filling of the orbitals, 2 runs (12 atoms, 18 k-points, spin-polarised, light settings): 18 to 29 s each on 4 vCPUs (Intel Xeon).", "r²SCAN+U relaxation, 11 runs (spin-polarised): from 16 s (24 atoms, 30 k-points, 2 steps) to 85 s (24 atoms, 30 k-points, 16 steps) on 16 vCPUs (Intel Xeon), summing to 7.0 min.", "r²SCAN+U single point (12 atoms, 60 k-points, spin-polarised): 8.1 min on 4 vCPUs (Intel Xeon).", "r²SCAN+U single point with band energies, 2 runs (24 atoms, 112 k-points, spin-polarised): 37 s (bands at 77 k-points) and 52 s (bands at 36 k-points) on 16 vCPUs.", "Together these used 14 vCPU-hours."]}}